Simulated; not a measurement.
{"formula": "GaAlSe2", "space_group": "I4/mcm", "property": "spin–orbit splittings at the band edges", "method": {"name": "r²SCAN with spin–orbit coupling", "program": "dft", "known_error": "In our tests on 11 semiconductors with no atom heavier than tellurium, r²SCAN's split-off energies were typically 5% under the measured ones (in Carrier and Wei, arXiv:cond-mat/0403409), while its gaps are usually too narrow, and its spin splittings have had only one test against measurement (Sakano et al., arXiv:1205.3005)."}, "notes": ["The bands, and so the gap, were made self-consistent with spin–orbit coupling, with no atom moved.", "The crystal has an inversion, which with time reversal keeps every level twofold, so no band's spins are split.", "Coordinates of k are in the reciprocal axes of the conventional cell."], "caution": "The crystal's structure or ground state is in some doubt; see the notes after the results.", "structure": {"cell": {"a": 7.851, "c": 6.193}, "sites": [["Ga", "4a", 0, 0, 0.25], ["Al", "4b", 0, 0.5, 0.25], ["Se", "8h", 0.1656, 0.6656, 0]], "relaxed_in": "r²SCAN", "starting_structure": "a calculated one from the Alexandria database"}, "values": {"r²SCAN_gap_without_the_coupling_eV": 0.32, "r²SCAN_gap_with_the_coupling_eV": 0.32, "valence_top_at": "near k = (0, 0, 0.65)", "conduction_bottom_at": "zone-boundary point k = (1, 0, 0)", "valence_spin_splitting_meV": 0, "valence_spin_splitting_coefficient_α_eV_Å": 0, "conduction_spin_splitting_meV": 0, "conduction_spin_splitting_coefficient_α_eV_Å": 0}, "ground_state": {"method": "r²SCAN", "program": "dft", "energy_above_hull_meV_per_atom": 127, "magnetic_order": "none"}, "notes_on_the_results": {"notes": ["Without the coupling, neither edge is a threefold level that lies clear of the other bands, so no split-off energy is given.", "The remaining notes are on the crystal's structure and ground state.", "In r²SCAN, a gap as narrow as this crystal's is often half the real one, or less."]}, "run_times": {"this_property": ["r²SCAN+SOC single point with band energies (8 atoms, 96 k-points, with a search for the band edges over many further k-points): 9 s on 16 vCPUs (AMD EPYC)."]}}